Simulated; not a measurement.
{"formula": "LaZnSn2", "space_group": "P4/nmm", "property": "plasma frequency and Fermi velocity", "method": {"name": "r²SCAN", "program": "The DFT code and BoltzTraP2 26.3.1", "known_error": "In our tests on 28 metals, its plasma frequencies missed the measured ones by 13% in the median and were mostly too high, most of all in the magnets Fe and FeSn, at 1.7 and 2.6 times the measured."}, "notes": ["BoltzTraP2 interpolated the bands from 1650 irreducible k-points. The sums over the Fermi surface are at 300 K, without spin–orbit coupling. The plasma frequency is Drude's, unscreened. All electrons are taken to have one mean free path λ, which isn't calculated. Correlations that make electrons heavier are left out."], "values": {"plasma_frequency_eV": 4.56, "rms_fermi_velocity_1e5_m_per_s": 7.15, "resistivity_times_mean_free_path_1e-16_ohm_m2": 18.2, "lowest_plasma_frequency_eV": 2.89, "highest_plasma_frequency_eV": 5.2, "resistivity_times_mean_free_path_along_best_axis_1e-16_ohm_m2": 14.7, "resistivity_times_mean_free_path_along_worst_axis_1e-16_ohm_m2": 34.9}, "structure": {"origin_choice": 2, "cell": {"a": 4.472, "c": 10.399}, "sites": [["La", "2c", 0.25, 0.25, 0.2459], ["Zn", "2a", 0.75, 0.25, 0], ["Sn", "2b", 0.75, 0.25, 0.5], ["Sn", "2c", 0.25, 0.25, 0.8425]], "relaxed_in": "r²SCAN", "starting_structure": "a calculated one from the Alexandria database"}, "ground_state": {"method": "r²SCAN", "program": "dft", "energy_above_hull_meV_per_atom": 35, "magnetic_order": "none"}, "notes_on_the_results": {"notes": ["The plasma frequency is 5.20 eV in the ab plane and 2.89 along c, with a root mean square of 4.56. On their own k-mesh, these sums have 0.41 states per eV and atom at the Fermi level.", "The resistivity times λ is 14.7 × 10⁻¹⁶ Ω m² in the ab plane and 34.9 along c, with a harmonic mean of 18.2."]}, "run_times": {"this_property": ["r²SCAN single point with band energies, 2 runs (8 atoms, 256 k-points): 14 s (bands at 50 k-points) and 17 s (bands at 105 k-points) on 4 vCPUs (AMD EPYC).", "r²SCAN single point with band energies, 7 runs (8 atoms, 256 k-points): from 11 s (bands at 252 k-points) to 33 s (bands at 1,650 k-points) on 16 vCPUs (AMD EPYC), summing to 2.0 min.", "BoltzTraP2, band interpolation and Boltzmann transport, 5 runs (8 atoms, 4 bands): from 4 s (50 irreducible k-points) to 22 s (1,650 irreducible k-points) on 4 vCPUs (AMD EPYC), summing to 46 s.", "Together these used 37 vCPU-minutes."]}}